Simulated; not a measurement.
{"formula": "TcOF3", "space_group": "P2_12_12_1", "property": "refractive index and optical absorption", "method": {"name": "r²SCAN by independent particles, moved to HSE06's gap, without excitons, local fields, phonons or spin–orbit coupling", "program": "dft", "known_error": "We have no test on magnets, and in our tests on 54 other crystals with direct gaps over 1.2 eV, it missed the refractive index measured below the gap by 3% on average."}, "notes": ["The onsets share the error of HSE06's gap. In our one test on a magnet of a 4d or 5d metal HSE06's gap was about 2 eV wider than the measured one, and in 44 magnetic insulators of 3d metals it missed by 0.7 eV on average.", "The remaining notes are on the crystal's structure and ground state.", "r²SCAN can choose the wrong magnetic order, or give one to a crystal that really has none."], "caution": "Some of these results are doubtful; see the notes after them.", "values": {"refractive_index_at_long_wavelengths": 2.88, "electronic_permittivity": 8.72, "refractive_index_at_589_nm": 2.31, "refractive_index_at_589_nm_by_polarisation": {"along a": 2.4, "along b": 2.12, "along c": 2.44}, "birefringence_at_long_wavelengths": 1.494, "birefringence_at_589_nm": 0.337, "abbe_number": null, "onset_of_direct_absorption_at_1_per_μm_eV": 1.57, "onset_above_band_gap_eV": 0.04, "onset_of_direct_absorption_at_10_per_μm_eV": 1.67, "direct_absorption_at_589_nm_per_μm": 38, "efficiency_of_an_ideal_solar_cell_0.5_μm_thick_by_direct_absorption_percent": 30.4}, "structure": {"cell": {"a": 4.946, "b": 5.453, "c": 9.032}, "sites": [["Tc", "4a", 0.1468, 0.1244, 0.1427], ["O", "4a", 0.0111, 0.3861, 0.2469], ["F", "4a", 0.0307, 0.8796, 0.7445], ["F", "4a", 0.177, 0.6385, 0.4981], ["F", "4a", 0.2154, 0.1057, 0.5121]], "relaxed_in": "r²SCAN", "starting_structure": "a guess, made by putting other elements into another crystal's structure, and relaxing or resizing it with learned potentials"}, "ground_state": {"method": "r²SCAN", "program": "dft", "energy_above_hull_meV_per_atom": 10, "magnetic_order": "antiferromagnetic"}, "notes_on_the_results": {"notes": ["Every transition is moved up by 0.97 eV, which makes the least direct gap 1.53 eV, as in HSE06. That is also its band gap.", "The transition across r²SCAN's least direct gap is weak: its Kane energy 2|p|²/m is 0.03 eV, as a mean over polarisations (0.00 along a, 0.08 along b and 0.01 along c). That is summed over the 2 transitions within about 0.03 eV of the lowest. No transition at that point up to 3.0 eV higher has a mean Kane energy of 1 eV.", "Some polarisation reaches 1 per μm at 1.55 eV, and at 1.63 eV all of them do, a spread of 0.08 eV. By axis, it is first reached at 1.63 eV along a, 1.55 eV along b and 1.58 eV along c.", "Up to 9 eV, the mean ε₂, smoothed by 0.1 eV, has 6 peaks, of which the lowest in energy and the most prominent are 20 at 1.9 eV, 14 at 2.6 eV, 10 at 3.0 eV and 4.7 at 8.7 eV.", "Light of 589 nm lies above the direct gap, so the index there is the real part of a complex one, which we haven't tested and which can change fast with the wavelength. The mean index doesn't rise from 656 nm to 486, where it is 4.43 and 4.22, so it has no Abbe number.", "The mean indices, the absorption, its onsets and the efficiency are from n and k averaged over the three principal polarisations, whose permittivities are the eigenvalues of the complex tensor. The electronic permittivity is the mean of those eigenvalues in the static limit, and so needn't be the mean index squared. At 589 nm the three polarisations have indices of 2.12, 2.40 and 2.41, and coefficients 4πk/λ of 89, 12 and 14 per μm. The principal polarisations aren't all linear here, so their indices differ from those of linear ones, which give the birefringence. The calculated state has less symmetry than the space group, so the principal polarisations aren't those that the space group singles out, and this spectrum is that of one domain. The onsets that are given for single polarisations are for linear ones, which needn't be these. Where the polarisations differ much, a real film or powder can be far from their mean, depending on its grains' size and orientation. Strong transitions at lower photon energies push at least one polarisation's ε₁ near or below zero there. Local fields and those transitions' lifetimes would move and weaken that resonance, so the values at this wavelength are only rough.", "Sunlight (AM1.5G) offers 28.0 mA/cm² above the band gap of 1.53 eV, of which a film 500 nm thick on a mirror, with no reflection at its front, absorbs 26.8. With only the radiative loss of a perfect absorber with that gap, a film's efficiency would be 30.4%. That is as uncertain as the absorption near the edge.", "The shift exceeds the gap that it corrects, so the strength of the absorption near the edge is uncertain. Where that absorption is strong, the index is uncertain too, even at long wavelengths. In a magnet one shift for all transitions is crude, and those within an ion's own shell, which colour many such crystals, are missing. Its magnetic order, with its orbitals, has less symmetry than the given structure, and so adds to any difference between polarisations. Domains, or warmth, would average that part out.", "The order of its spins splits polarisations that the given structure makes alike, so the spread of the onsets is unsure, and the birefringence may owe something to that order.", "The remaining notes are on the crystal's structure and ground state.", "In its magnetic order, a distortion strains the crystal by up to 0.3% and shifts atoms by up to 0.03 Å, which is averaged out in the structure that is given.", "Without a U, the gap in r²SCAN of a compound with moments on an open d shell can be several times too narrow."]}, "run_times": {"this_property": ["HSE06 single point with band energies (40 atoms, 20 k-points, bands at 4 k-points, spin-polarised): 97 s on 32 vCPUs (Intel Xeon).", "r²SCAN single point with independent-particle optics (40 atoms, 80 k-points, 20-point k-mesh for the optics, 318 bands, k·p interpolation between the k-points, spin-polarised): 3.8 min on 16 vCPUs (Intel Xeon).", "r²SCAN single point with independent-particle optics (40 atoms, 80 k-points, 1 k-point for the optics, 90 empty bands, spin-polarised): 3.3 min on 16 vCPUs (Intel Xeon).", "Together these used 2.7 vCPU-hours."]}}